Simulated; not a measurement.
{"formula": "Sr5Sn3F", "space_group": "I4/mcm", "property": "magnetic moments under pressure", "method": {"name": "r²SCAN, from cells of slightly less and more volume with the shape and atoms relaxed, at 0 K", "program": "dft", "known_error": "In our tests of r²SCAN on three strongly magnetic metals, the net moment's fall with pressure was within 12% of the measured one in two of them, but three times too small in YFe₂, and in 29 crystals whose d ln m/d ln V was 1 or more, another meta-GGA found no magnetic order in half, and typically differed by a factor of two in the rest."}, "notes": ["The values leave out spin–orbit coupling."], "caution": "The crystal's structure or ground state is in some doubt; see the notes after the results.", "values": {"log_moment_slope_with_log_volume": 0.43, "hydrostatic_bulk_modulus_GPa": 34.2}, "structure": {"cell": {"a": 8.583, "c": 16.093}, "sites": [["Sr", "4c", 0, 0, 0], ["Sr", "16l", 0.1614, 0.6614, 0.1524], ["Sn", "4a", 0, 0, 0.25], ["Sn", "8h", 0.3795, 0.8795, 0], ["F", "4b", 0, 0.5, 0.25]], "relaxed_in": "r²SCAN", "starting_structure": "a guess, made by putting other elements into another crystal's structure, and relaxing or resizing it with learned potentials"}, "ground_state": {"method": "r²SCAN", "program": "dft", "energy_above_hull_meV_per_atom": 0, "magnetic_order": "ferromagnetic", "kind_of_order_is_decided_in_this_method": false}, "notes_on_the_results": {"notes": ["With 2% less and more volume (steps of 0.02 in ln V), and the shape and atoms relaxed, in the same magnetic order, the pressure changes by +0.71 and −0.65 GPa, which is a bulk modulus of 34.2 GPa. Each 1% of volume changes a by 0.30% and c by 0.40%.", "The integral of the spin density's size, which is 0.11 μB per atom, changes by −0.80% when squeezed and by +0.93% when stretched, so d ln m/d ln V is 0.43. The net moment changes by −0.007 and +0.008 μB per formula unit.", "The remaining notes are on the crystal's structure and ground state.", "The magnetic order is undecided, since a rougher run with opposed spins, which are slight within the atomic spheres, ended near or below parallel spins and wasn't followed up. DFT often gives a metal weak moments that the real one lacks, so this one's may not be real."]}, "run_times": {"this_property": ["r²SCAN relaxation in a fixed cell, 5 runs (18 atoms, 147 k-points, spin-polarised): from 18 s (1 step) to 79 s (3 steps) on 16 vCPUs, summing to 3.9 min."]}}